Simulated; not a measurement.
{"formula": "As2Te3", "space_group": "C2/m", "property": "the elastic constants, and the bulk, shear and Young's moduli, in HSE06+D3", "method": {"name": "small strains in HSE06, starting from the crystal as relaxed in HSE06+D3", "program": "dft", "run_in": "HSE06+D3", "as_run": ["The DFT code strained the relaxed crystal in HSE06+D3. Its stresses are corrected for a coarse k-mesh by runs of r²SCAN+rVV10."], "by_quantity": ["bulk modulus: HSE06+D3, Hill's mean"], "in_general": "The crystal is relaxed in HSE06, with D3 dispersion if its ground state is in HSE06+D3 or has layers, chains or molecules, and strained slightly along each independent direction, in its magnetic order. Each cell's atoms are relaxed on a coarse k-mesh, and r²SCAN's change of stress on a fine one corrects for that, except in magnetic, correlated or nearly gapless insulators. The moduli are Hill's means at 0 K. The DFT code relaxes the crystal and each strained cell's atoms, and gives the stresses. Our own scripts combine them and fit the constants.", "caveats": ["Those differ slightly, which adds to the error of any difference between the runs, and can by itself fail a check."]}, "notes": ["The DFT code strained the relaxed crystal in HSE06+D3. Its stresses are corrected for a coarse k-mesh by runs of r²SCAN+rVV10."], "structure": {"cell": {"a": 13.965, "b": 3.961, "c": 9.651, "beta": 95.46}, "sites": [["As", "4i", 0.1108, 0, 0.4423], ["As", "4i", 0.2975, 0, 0.858], ["Te", "4i", 0.1235, 0, 0.9632], ["Te", "4i", 0.2791, 0, 0.3409], ["Te", "4i", 0.4735, 0, 0.7167]], "relaxed_in": "HSE06+D3", "starting_structure": "a measured one from the Crystallography Open Database"}, "values": {"bulk_modulus_in_HSE06+D3_in_GPa": 39, "shear_modulus_in_HSE06+D3_in_GPa": 30, "Young's_modulus_in_HSE06+D3_in_GPa": 72}, "notes_on_the_results": {"notes": ["Elastic constants in GPa (atoms relaxed under strains of about 1%, x along a and y in the plane of a and b): C₁₁ = 72.3, C₁₂ = 9.9, C₁₃ = 15.0, C₂₂ = 112, C₂₃ = 37.3, C₃₃ = 61.2, C₄₄ = 56.6, C₅₅ = 30.3, C₆₆ = 24.4, C₁₅ = −12.5, C₂₅ = 17.0, C₃₅ = 1.2, C₄₆ = 14.1.", "A polycrystal, by Hill's mean: bulk modulus 39.5 GPa, shear modulus 30.3 GPa, Young's modulus 72.4 GPa, Poisson's ratio 0.19.", "Held at HSE06+D3's lattice and not its own, and with its atoms relaxed, r²SCAN+rVV10 gives a bulk modulus of 48.6 GPa and a shear modulus of 30.8 GPa."]}, "run_times": {"this_calculation": ["r²SCAN+rVV10 relaxation in a fixed cell for the elastic constants, 9 runs (10 atoms, 1,350 k-points): from 3.3 min to 12 min (both of those: 7 steps) on 16 vCPUs, summing to 57 min.", "HSE06+D3 relaxation in a fixed cell for the elastic constants, 8 runs (10 atoms, 36 k-points): from 30 s to 43 s (both of those: 5 steps) on 16 vCPUs (AMD EPYC), summing to 5.1 min.", "r²SCAN+rVV10 single point for the elastic constants, 8 runs (10 atoms, 36 k-points): 5 to 7 s each on 4 vCPUs (AMD EPYC), summing to 50 s.", "r²SCAN+rVV10 single point for the elastic constants, 8 runs (10 atoms, 1,350 k-points): 30 s to 1.7 min each on 16 vCPUs, summing to 7.0 min.", "Together these used 19 vCPU-hours."]}}